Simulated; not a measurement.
{"formula": "Nb6InSb", "space_group": "Pm-3", "property": "surface energy and work function", "of": {"face": "(1 0 0)", "terminations": ["Nb2Sb, with Nb at 1.30 Å beneath it as cut", "Nb, with Nb2In at 1.34 Å beneath it as cut"]}, "method": {"name": "r²SCAN on a slab", "program": "dft", "known_error": "In our r²SCAN tests on four faces of Fe and Ni, work functions were 0.25 to 1.0 eV too low, and Fe's mean surface energy matched measurement; other magnets' are untested."}, "notes": ["The slab was started in the crystal's magnetic order, and no other was tried at the face.", "The surface stress is rough: in our test on one face of a metal, it went from 0.8 to 1.9 N/m with the mesh and the thickness.", "The cut breaks 32.1 Nb–Nb (2.61 to 3.24 Å), 14.3 Nb–Sb (2.95 Å) and 7.1 Nb–In (2.97 Å) bonds per nm², for the two new faces together.", "The slab's two sides differ, so its energy and stress are their means, and any pair of numbers is in the order of the terminations.", "The slab is bare and stoichiometric. A learned potential (PET-OMat) chose its cut and starting positions, from which r²SCAN relaxed it, with its middle held. A reconstruction may have been missed, and no other thickness was tried.", "The values leave out spin–orbit coupling."], "caution": "The crystal's structure or ground state is in some doubt; see the notes after the results.", "values": {"mean_surface_energy_J_per_m2": 2.07, "work_function_eV": [4.04, 3.66], "mean_tensile_surface_stress_averaged_over_directions_N_per_m": 2.5, "outer_atoms_move_out_from_slab_middle_A": [{"Nb": -0.15, "Sb": 0.08}, {"Nb": -0.17}]}, "structure": {"cell": {"a": 5.297}, "sites": [["Nb", "6f", 0.254, 0, 0.5], ["In", "1a", 0, 0, 0], ["Sb", "1b", 0.5, 0.5, 0.5]], "relaxed_in": "r²SCAN", "starting_structure": "a calculated one, made by putting other elements into a structure from the Materials Project or the Crystallography Open Database and relaxing it with the learned potential PET-OMat", "slab": {"atoms": 16, "thickness_A": 10.6, "surface_cell": {"a": 5.3, "b": 5.3, "gamma": 90.0}}}, "ground_state": {"method": "r²SCAN", "program": "dft", "energy_above_hull_meV_per_atom": 21, "magnetic_order": "ferromagnetic", "kind_of_order_is_decided_in_this_method": false}, "notes_on_the_results": {"notes": ["Another cut of this face gives 2.12 J/m².", "The remaining notes are on the crystal's structure and ground state.", "The magnetic order is undecided, since the lowest states are too close to rank with confidence. DFT often gives a metal weak moments that the real one lacks, so this one's may not be real."]}, "run_times": {"this_property": ["The learned potential PET-OMat, first guess at the structure, which DFT may not use (8 atoms): 13 s on 4 vCPUs (Intel Xeon).", "The learned potential PET-OMat, screening and relaxations of candidate slabs, 3 runs (at most 96 atoms): from 51 s (1 face) to 2.0 min (9 faces) on 16 vCPUs, summing to 4.0 min.", "r²SCAN relaxation in a fixed cell, 6 runs (spin-polarised, cell with vacuum): from 2.9 min (24 atoms, 35 k-points, 6 steps) to 25 min (40 atoms, 20 k-points, 7 steps) on 16 vCPUs, summing to 67 min.", "r²SCAN relaxation in a fixed cell (40 atoms, 20 k-points, spin-polarised, cell with vacuum, 8 steps): 17 s on one H100 GPU.", "r²SCAN relaxation in a fixed cell (16 atoms, 49 k-points, spin-polarised, cell with vacuum, 11 steps): 12 min on 4 vCPUs (Intel Xeon 6975P-C).", "r²SCAN single point, 9 runs: from 76 s (16 atoms, 864 k-points) to 10 min (48 atoms, 44 k-points, spin-polarised, cell with vacuum) on 16 vCPUs (Intel Xeon), summing to 30 min.", "r²SCAN single point, 9 runs: from 1.9 min (8 atoms, 1,584 k-points, spin-polarised) to 4.5 min (8 atoms, 1,440 k-points) on 4 vCPUs, summing to 29 min.", "r²SCAN single point, 2 runs (spin-polarised): 6 s (16 atoms, 858 k-points) and 10 s (32 atoms, 66 k-points, cell with vacuum) on one H100 GPU.", "Together these used 30 vCPU-hours and 32 s of an H100.", "These runs were for 6 cuts of its faces together."]}}